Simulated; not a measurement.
{"title": "P in place of N, by its depth in GaN(10-10)", "sort": "surface segregation", "process": "epitaxy on GaN from the vapour, or its doping, pretreatment or contamination", "equation": "P (deep) + N (shallow) → P (shallow) + N (deep)", "surface": "GaN(10-10): the unreconstructed m-plane. It is clean.", "series": [{"series": "surface segregation, as the dopant changes (its sublattice: anion sites; crystal: GaN; face: (10-10); cover: none)", "what_changes": "the dopant", "here": "P"}, {"series": "surface segregation, as the face changes (dopant: P; its sublattice: anion sites; crystal: GaN; cover: none)", "what_changes": "the face", "here": "(10-10)"}, {"series": "surface segregation, as the crystal changes (dopant: P; its sublattice: anion sites; face: (10-10); cover: none)", "what_changes": "the crystal", "here": "GaN"}], "method": {"slab": "The slab has 10 atomic layers, and was built at the bulk's r²SCAN+rVV10 lattice constants. Its lowest two layers are held, as is the underside's ending of H. The top's reconstruction and cover were chosen, and weren't tested against others. The dopant was relaxed from the lattice's sites. No other form, such as an interstitial, was searched for. For this record DFT relaxed all but the 48 held atoms of the slab's 176 (Ga₈₀PN₇₉H₁₆), in a periodic cell of 12.71 by 10.35 Å at 90° (1.32 nm²) that is 25 Å high.", "dft": "Plane-wave PAW DFT in our DFT code, with a cutoff of 510 eV (around which the plane waves fade out), a 2×2 mesh of k-points shifted from Γ by 0.5 and 0.5 of a step, Gaussian smearing of 0.02 eV and a dipole correction. Structures were converged on r²SCAN+rVV10's own forces, to 0.03 eV/Å unless a doubt says otherwise, by our optimiser, in which a learned potential only chooses the next point. Each energy is then a single point with a search for lower electronic states, magnetic ones included. The values in HSE06-D3(BJ), rev-vdW-DF2, RPBE and ωB97M-V are such single points on r²SCAN+rVV10's structures, and not those methods' own minima or saddles. RPBE has no dispersion term, so can put a state that dispersion binds, as it does a large adsorbed molecule, far too high.", "search": "Each slab was relaxed by DFT from the built lattice, with no search for rebuilt forms, so a lower form may exist."}, "known_errors": ["This sort of step missed our check against measurements. Against 6 measured segregation enthalpies on Si(001) and Ge(001), r²SCAN+rVV10 was off by 0.29 eV on average (53% of their mean size), and too low in 4. On the same structures the error was 0.30 eV (53%) in HSE06-D3(BJ), 0.26 eV (47%) in rev-vdW-DF2, 0.28 eV (51%) in RPBE. Of 9 differences over 0.3 eV between those cases, r²SCAN+rVV10 had the right sign in 8, and was off by 0.39 eV (72%) on average. The references are all one laboratory's, from growth that may not have reached equilibrium, and no compound was checked.", "On our structures, mostly of non-metals, VASP's single points repeated 133 of r²SCAN+rVV10's barriers to 0.008 eV on average (1% of their mean size), and 159 reaction energies to 0.012 eV (1%). A finer k-mesh moved such values by under 0.01 eV on average (under 1%), and by 0.17 eV at most.", "Segregation energies can depend more on the k-mesh than that average, where the dopant gives a carrier. A dopant can also give its carrier to the surface's own states, and its energy then needn't have levelled off by the deep reference's layer.", "Energies are electronic ones, extrapolated to no smearing, with no zero-point, thermal or entropy terms and no spin–orbit coupling. They hold for this slab and coverage, and the slab's size wasn't varied for this case."], "values": [{"quantity": "segregation energy to the top atomic layer", "definition": "The neutral slab's energy with the P atom there, less that with it in the sixth atomic layer, so it's negative where the shallower site is favoured. There is one P atom to 132 Å² of the face, so neither state is the dilute bulk's.", "eV": {"r²SCAN+rVV10": -2.25, "HSE06-D3(BJ)": -2.13, "rev-vdW-DF2": -2.2, "RPBE": -2.26, "ωB97M-V": -2.35}, "agreement": "The slab's 4 methods with dispersion agree on the sign, and span 0.22 eV, or 10% of r²SCAN+rVV10's value. RPBE, without dispersion, has the same sign as r²SCAN+rVV10."}, {"quantity": "segregation energy to the second atomic layer", "definition": "As for the value before, at this site.", "eV": {"r²SCAN+rVV10": -0.61, "HSE06-D3(BJ)": -0.51, "rev-vdW-DF2": -0.52, "RPBE": -0.49, "ωB97M-V": -0.56}, "agreement": "The slab's 4 methods with dispersion agree on the sign, and span 0.10 eV, or 16% of r²SCAN+rVV10's value. RPBE, without dispersion, has the same sign as r²SCAN+rVV10."}, {"quantity": "segregation energy to the third atomic layer", "definition": "As for the value before, at this site.", "eV": {"r²SCAN+rVV10": -0.28, "HSE06-D3(BJ)": -0.29, "rev-vdW-DF2": -0.31, "RPBE": -0.38, "ωB97M-V": -0.29}, "agreement": "The slab's 4 methods with dispersion agree on the sign, and span 0.03 eV, or 11% of r²SCAN+rVV10's value. RPBE, without dispersion, has the same sign as r²SCAN+rVV10."}, {"quantity": "segregation energy to the fourth atomic layer", "definition": "As for the value before, at this site.", "eV": {"r²SCAN+rVV10": -0.06, "HSE06-D3(BJ)": -0.05, "rev-vdW-DF2": -0.07, "RPBE": -0.06, "ωB97M-V": -0.04}, "agreement": "The slab's 4 methods with dispersion agree on the sign, and span 0.03 eV. RPBE, without dispersion, has the same sign as r²SCAN+rVV10."}], "states": {"about": "All of these are r²SCAN+rVV10's, unless a key names another method. An atom's number is its place in the cell, and a bonded neighbour is any atom within about 1.3 times the sum of the covalent radii, which at a saddle can be a mere contact. A slab's gap and edges are those of the whole thin slab at its k-points, surface states and underside included, so they aren't the material's own. Those points omit Γ, so they can overstate even the slab's gap, and serve only to compare states. The dipole is the whole cell's, and is positive where its positive end is on top.", "each": [{"state": "P in the top atomic layer", "formula": "Ga₈₀PN₇₉H₁₆", "forms_relaxed_by_dft": 1, "bonded_neighbours_Å": {"P6": "Ga2 2.22, Ga26 2.32, Ga27 2.32"}, "bader_charges_e": {"P6": -0.88}, "gap_eV": {"r²SCAN+rVV10": 2.35, "HSE06-D3(BJ)": 3.1}, "band_edges_from_the_vacuum_eV": {"r²SCAN+rVV10": {"highest_filled": -5.73, "lowest_empty": -3.38}, "HSE06-D3(BJ)": {"highest_filled": -6.07, "lowest_empty": -2.97}}, "dipole_e_Å": 0.04, "positions_Å": "Ga2 4.77 2.62 19.28; P6 4.77 4.65 20.19; Ga26 3.12 5.14 18.63; Ga27 6.41 5.14 18.63"}, {"state": "P in the second atomic layer", "formula": "Ga₈₀PN₇₉H₁₆", "forms_relaxed_by_dft": 1, "bonded_neighbours_Å": {"P22": "Ga2 2.19, Ga1 2.19, Ga18 2.22, Ga34 2.37"}, "bader_charges_e": {"P22": -0.99}, "gap_eV": {"r²SCAN+rVV10": 2.65, "HSE06-D3(BJ)": 3.46}, "band_edges_from_the_vacuum_eV": {"r²SCAN+rVV10": {"highest_filled": -5.86, "lowest_empty": -3.21}, "HSE06-D3(BJ)": {"highest_filled": -6.25, "lowest_empty": -2.79}}, "dipole_e_Å": 0.15, "positions_Å": "Ga1 1.34 2.91 19.40; Ga2 5.01 2.91 19.40; Ga18 3.18 -0.36 18.66; P22 3.18 1.85 18.87; Ga34 3.18 2.61 16.62"}, {"state": "P in the third atomic layer", "formula": "Ga₈₀PN₇₉H₁₆", "forms_relaxed_by_dft": 1, "bonded_neighbours_Å": {"P38": "Ga58 2.20, Ga57 2.20, Ga34 2.22, Ga26 2.30"}, "bader_charges_e": {"P38": -1.14}, "gap_eV": {"r²SCAN+rVV10": 2.26, "HSE06-D3(BJ)": 3.0}, "band_edges_from_the_vacuum_eV": {"r²SCAN+rVV10": {"highest_filled": -5.58, "lowest_empty": -3.32}, "HSE06-D3(BJ)": {"highest_filled": -5.9, "lowest_empty": -2.9}}, "dipole_e_Å": 0.09, "positions_Å": "Ga26 3.18 5.20 19.04; Ga34 3.18 2.34 16.64; P38 3.18 4.56 16.83; Ga57 1.42 5.21 15.67; Ga58 4.94 5.21 15.67"}, {"state": "P in the fourth atomic layer", "formula": "Ga₈₀PN₇₉H₁₆", "forms_relaxed_by_dft": 1, "bonded_neighbours_Å": {"P54": "Ga35 2.20, Ga34 2.20, Ga50 2.21, Ga66 2.22"}, "bader_charges_e": {"P54": -1.1}, "gap_eV": {"r²SCAN+rVV10": 2.69, "HSE06-D3(BJ)": 3.48}, "band_edges_from_the_vacuum_eV": {"r²SCAN+rVV10": {"highest_filled": -5.92, "lowest_empty": -3.24}, "HSE06-D3(BJ)": {"highest_filled": -6.29, "lowest_empty": -2.81}}, "dipole_e_Å": 0.16, "positions_Å": "Ga34 2.97 2.68 16.78; Ga35 6.56 2.68 16.78; Ga50 4.77 -0.32 15.79; P54 4.77 1.90 15.78; Ga66 4.77 2.65 13.70"}, {"state": "P in the sixth atomic layer", "formula": "Ga₈₀PN₇₉H₁₆", "forms_relaxed_by_dft": 1, "bonded_neighbours_Å": {"P86": "Ga65 2.20, Ga98 2.20, Ga66 2.20, Ga82 2.21"}, "bader_charges_e": {"P86": -1.11}, "gap_eV": {"r²SCAN+rVV10": 2.7, "HSE06-D3(BJ)": 3.49}, "band_edges_from_the_vacuum_eV": {"r²SCAN+rVV10": {"highest_filled": -5.95, "lowest_empty": -3.25}, "HSE06-D3(BJ)": {"highest_filled": -6.31, "lowest_empty": -2.82}}, "dipole_e_Å": 0.15, "positions_Å": "Ga65 1.38 2.65 14.05; Ga66 4.97 2.65 14.05; Ga82 3.18 -0.31 13.02; P86 3.18 1.90 13.03; Ga98 3.18 2.65 10.97"}]}, "run_times": ["r²SCAN+rVV10 relaxation in our DFT code, with the learned potential PET-MAD choosing the steps, 5 runs (176 atoms): 172 to 333 s each on 16 vCPUs (AMD EPYC, Intel Xeon).", "r²SCAN+rVV10 single point in our DFT code, with a search for lower electronic states, 5 runs (176 atoms): 226 to 381 s each on 16 vCPUs (AMD EPYC, AMD EPYC 9755, Intel Xeon).", "rev-vdW-DF2 single point in our DFT code, with a search for lower electronic states, 5 runs (176 atoms): 135 to 239 s each on 16 vCPUs (AMD EPYC, AMD EPYC 9755).", "RPBE single point in our DFT code, with a search for lower electronic states, 5 runs (176 atoms): 111 to 173 s each on 16 vCPUs (AMD EPYC, Intel Xeon).", "HSE06-D3(BJ) single point in our DFT code, with a search for lower electronic states, 5 runs (176 atoms): 612 to 2,448 s each on 32 vCPUs (AMD EPYC, Intel Xeon).", "ωB97M-V single point in our DFT code, with a search for lower electronic states, 5 runs (176 atoms): 2,123 to 2,837 s each on 32 vCPUs (AMD EPYC)."]}